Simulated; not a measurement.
{"formula": "Pb5As3O9Cl", "space_group": "P6_3/m", "property": "core-level binding energy in X-ray photoemission", "of": {"line": "Pb 4f7/2"}, "method": {"name": "HSE06 without the valence electrons' spin–orbit coupling, with a core electron taken out of one atom in a supercell of 72 atoms, and the valence electrons relaxed (ΔSCF)", "program": "dft", "known_error": "In our tests without moments, this calculation in HSE06 put 15 measured lines of elements past Ti too low by 0.4 to 2.8 eV, so only differences between one element's crystals should be set against measurements."}, "notes": ["The hole leaves the supercell charged. The DFT code adds 0.37 eV for its periodic images, with the electrons' permittivity of 4.8 that it gives in r²SCAN.", "Counted from the valence band's top, an energy tells as much of that top as of the atom's charge, and a spectrum that is counted from the Fermi level would lie higher.", "The sites of Pb are numbered as the structure lists them, and a value without a site is the mean over its atoms.", "The energies are the calculation's own, with no measured line to set their scale. In the supercell, the DFT code's search for a lower state of the electrons was off. Satellites, vibrations and surfaces are left out.", "The remaining notes are on the crystal's structure and ground state.", "The gap in r²SCAN is typically 20 to 30% too narrow, by our tests.", "With spin–orbit coupling a gap in r²SCAN is usually too narrow, so it needn't be nearer the real one than the gap without."], "caution": "The crystal's structure or ground state is in some doubt; see the notes after the results.", "structure": {"cell": {"a": 10.394, "c": 7.064}, "sites": [["Pb", "4f", "1/3", "2/3", 0.0105], ["Pb", "6h", 0.0387, 0.2666, 0.25], ["As", "6h", 0.0156, 0.6007, 0.25], ["O", "6h", 0.1493, 0.5365, 0.25], ["O", "12i", 0.0954, 0.7243, 0.0603], ["Cl", "2b", 0, 0, 0]], "relaxed_in": "r²SCAN", "starting_structure": "a measured one from the Crystallography Open Database"}, "values": {"binding_energy_from_the_valence_band_top_eV": 135.17, "binding_energy_from_the_valence_band_top_by_site_eV": {"Pb1": 135.42, "Pb2": 135.0}, "counted_from": "the valence band's top"}, "ground_state": {"method": "r²SCAN", "program": "dft", "energy_above_hull_meV_per_atom": 0, "magnetic_order": "none"}, "notes_on_the_results": {"notes": ["The same calculation in plain r²SCAN gives a mean of 136.72 eV. Part of that difference is the core's own, and alike in all of the element's crystals.", "The remaining notes are on the crystal's structure and ground state.", "The ground state's band edges weren't searched for again with spin–orbit coupling, so its gap with that may be too wide."]}, "run_times": {"this_property": ["HSE06 single point (36 atoms, 16 k-points): 61 s on 16 vCPUs (AMD EPYC).", "r²SCAN DFPT permittivity and Born charges with their ground state (36 atoms, 36 k-points, further k-points of its own for the field's response): 50 s on 16 vCPUs (AMD EPYC).", "pydefect, image-charge correction: 2 s on 4 vCPUs (AMD EPYC).", "HSE06 ΔSCF core-level binding energy from a ground state and a spin-polarised core-hole run, 2 runs (72 atoms, 2×2×2 k-mesh): 15 to 27 min each on 32 vCPUs (AMD EPYC).", "r²SCAN single point (36 atoms, 16 k-points): 22 s on 4 vCPUs (AMD EPYC).", "r²SCAN ΔSCF core-level binding energy from a ground state and a spin-polarised core-hole run, 2 runs (72 atoms, 2×2×2 k-mesh): 92 s to 2.5 min each on 16 vCPUs (AMD EPYC).", "Together these used 24 vCPU-hours."]}}